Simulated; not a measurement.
{"formula": "Sm6IrBr10", "space_group": "P-1", "property": "magnetic ground state among collinear orders", "method": {"name": "r²SCAN+rVV10", "program": "our DFT code", "known_error": "On insulators without a U in our tests, it told rightly whether a magnet has a net moment or is an antiferromagnet in 124 of 135, missed measured ordered moments by 0.4 μB on average, and gave an order to 9 of 22 that really have none. Its competing phases and elements may have used any of our builds. Put on one zero, their energies agreed within 0.13 meV per atom in nine of ten, but about one magnetic run in fifty ended in another state."}, "notes": ["The moments are spins alone, and a site's is that within a sphere whose radius is about 0.4 of its atom's shortest bond.", "A label such as Sm1 counts that element's sites, in the structure's order.", "The values leave out spin–orbit coupling.", "Sm is calculated as trivalent, with its 4f electrons held in the core, so their moment and levels are left out. Its PAW file is pslibrary's, regenerated with an added f projector that was set by agreement with VASP.", "Sm's empty 4f level may really lie below the conduction band, and narrow the gap. Sm is really divalent in salts such as its diiodide, but is held trivalent here. So this crystal may really lie above a mixture that holds Sm²⁺.", "The ground state's values with spin–orbit coupling are our DFT code's without it, plus the changes that VASP finds in r²SCAN, since our DFT code can't add it with our PAW files that hold 4f electrons in the core."], "caution": "Some of these results are doubtful; see the notes after them.", "structure": {"cell": {"a": 7.397, "b": 9.174, "c": 9.279, "alpha": 109.39, "beta": 97.36, "gamma": 106.77}, "sites": [["Sm", "2i", 0.0233, 0.6978, 0.9043], ["Sm", "2i", 0.1266, 0.044, 0.7448], ["Sm", "2i", 0.3792, 0.1479, 0.1885], ["Ir", "1a", 0, 0, 0], ["Br", "2i", 0.0921, 0.3706, 0.8233], ["Br", "2i", 0.1901, 0.7266, 0.6354], ["Br", "2i", 0.2691, 0.0849, 0.4613], ["Br", "2i", 0.3741, 0.4745, 0.2796], ["Br", "2i", 0.447, 0.8188, 0.0853]], "relaxed_in": "r²SCAN+rVV10", "starting_structure": "a guess, made by putting other elements into another crystal's structure, and relaxing or resizing it with learned potentials"}, "values": {"magnetic_order_without_4f_moments": "antiferromagnetic", "kind_of_order_is_decided_in_this_method": false, "net_moment_without_4f_moments_μB_per_formula_unit": 0.0, "site_moments_without_4f_moments_μB": {"Sm1": [0.05, -0.05], "Sm2": [0.05, -0.05], "Sm3": [0.04, -0.04], "Ir": [0.04, -0.04], "Br1": [0.01, -0.01], "Br4": [0.01, -0.01]}, "list_of_orders": [{"order": "spins opposed in all of the Ir–Sm1 pairs at 2.68 Å, none of the Sm2–Sm2 pairs at 4.39 Å, none of the Sm1–Sm1 pairs at 4.49 Å, all of the Sm1–Sm3 pairs at 4.52 Å, none of the Sm2–Sm3 pairs at 5.98 Å, none of the Sm1–Sm2 pairs at 5.98 Å and all at 6.07 Å", "energy_meV_per_magnetic_atom": -0.1}, {"order": "the ground state's order (spins opposed in all of the Ir–Sm1 pairs at 2.68 Å, all of the Sm2–Sm2 pairs at 4.39 Å, none of the Sm1–Sm1 pairs at 4.49 Å, all of the Sm1–Sm3 pairs at 4.52 Å, all of the Sm2–Sm3 pairs at 5.98 Å, none of the Sm1–Sm2 pairs at 5.98 Å and all at 6.07 Å)", "energy_meV_per_magnetic_atom": -0.1}, {"order": "spins opposed in all of the Ir–Sm1 pairs at 2.68 Å, all of the Sm2–Sm2 pairs at 4.39 Å, none of the Sm1–Sm1 pairs at 4.49 Å, none of the Sm1–Sm3 pairs at 4.52 Å, all of the Sm2–Sm3 pairs at 5.98 Å, none of the Sm1–Sm2 pairs at 5.98 Å and none at 6.07 Å", "energy_meV_per_magnetic_atom": 0.0}, {"order": "spins opposed in all of the Ir–Sm1 pairs at 2.68 Å, all of the Sm2–Sm2 pairs at 4.39 Å, all of the Sm1–Sm1 pairs at 4.49 Å, all of the Sm1–Sm3 pairs at 4.52 Å, all of the Sm2–Sm3 pairs at 5.98 Å, all of the Sm1–Sm2 pairs at 5.98 Å and all at 6.07 Å", "energy_meV_per_magnetic_atom": 0.0}, {"order": "parallel spins", "energy_meV_per_magnetic_atom": 0}]}, "ground_state": {"method": "r²SCAN+rVV10", "program": "our DFT code", "energy_above_hull_meV_per_atom": 0}, "notes_on_the_results": {"notes": ["By their coarse meshes of k-points, the list's energies can be several meV off.", "Its only moments lie outside the 4f shells of Sm. The real crystal's order would be set by the 4f moments, which are left out.", "The magnetic order is undecided, since the lowest states are too close to rank with confidence. One of them has a net moment of 1.0 μB per formula unit, and the values are for another. Spins are opposed in all of the Ir–Sm1 pairs at 2.68 Å and in all of the Ir–Sm2 pairs at 2.76 Å. The pairs that Br bridges at over 140° are Sm–Br–Sm at 5.98 Å (173 to 176°), half opposed; and Sm–Br–Sm at 6.07 Å (176°), all opposed. Each spin is spread over several atoms or lies between them. The spin density's absolute value adds up to 1.20 μB per formula unit, and the moments within atomic spheres, without their signs, to 0.38. The state that counts as parallel spins has a net moment of 1.00 μB per formula unit.", "This is the lowest state found from 24 collinear starts. The list's distances and energies, per Sm or Ir atom, are from rougher runs with fewer k-points, on the structure relaxed from parallel spins. With the full k-points, and relaxed only where that promised a gain, this state lies 0.1 meV per Sm or Ir atom below parallel spins. Relaxing this order promised next to no gain, so its structure is the one to which the parallel start relaxed. Most of the moment lies outside the spheres of the atoms that count as magnetic, so these energies aren't couplings between those atoms' spins. The list leaves out the starts that lost their opposed spins, or that were compared only on other k-points, and some higher states. With the full k-points, the start that is lowest in the list ends 0.1 meV per Sm or Ir atom above this order, before either is relaxed. On the structure relaxed from parallel spins, this order lies 0.1 meV per Sm or Ir atom below them with the full k-points, and 0.1 below them with a finer mesh.", "The ground state's band edges weren't searched for again with spin–orbit coupling, so its gap with that may be too wide.", "In r²SCAN+rVV10, a gap as narrow as this crystal's is often half the real one, or less.", "Another opposed order of its spins, which wasn't relaxed, may lie as low, and would have somewhat different moments and bands."]}}